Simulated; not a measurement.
{"formula": "Ca2NCl", "space_group": "R-3m", "property": "band gap", "method": {"name": "HSE06, without phonons or spin–orbit coupling, but for the values that name the coupling", "program": "our DFT code", "known_error": "In our tests on 150 semiconductors to which it gave 1 to 4 eV, HSE06 missed the measured gap by 0.3 eV on average, and was up to about 1 eV too narrow in ionic ones."}, "notes": ["Coordinates of k are in the reciprocal axes of the conventional cell."], "structure": {"cell": {"a": 3.647, "c": 19.728}, "sites": [["Ca", "6c", 0, 0, 0.2713], ["N", "3a", 0, 0, 0], ["Cl", "3b", 0, 0, 0.5]], "relaxed_in": "r²SCAN", "starting_structure": "a calculated one from the Materials Project"}, "values": {"band_gap_eV": 3.51, "gap_type": "direct", "valence_top_at": "zone-boundary point k = (0, 0.5, 1)", "conduction_bottom_at": "zone-boundary point k = (0, 0.5, 1)", "least_direct_gap_eV": 3.51, "band_gap_with_spin_orbit_eV": 3.51}, "ground_state": {"method": "r²SCAN", "program": "our DFT code", "energy_above_hull_meV_per_atom": 0, "band_gap_eV": 2.71, "magnetic_order": "none"}, "notes_on_the_results": {"notes": ["Spin–orbit coupling doesn't change the gap in r²SCAN on this structure, and so is taken not to change HSE06's.", "The remaining notes are on the crystal's structure and ground state.", "An estimate puts this formula's other structure higher. It rests on a stored DFT result in ABINIT's r²SCAN, shifted by a fit to the scale of our DFT code's r²SCAN. Only the shift depends on a structure that a learned potential relaxed."]}, "run_times": {"this_property": ["Our DFT code, HSE06 single point with band energies (4 atoms, 196 k-points, bands at 2 k-points): 8 s on 16 vCPUs (AMD EPYC).", "Our DFT code, r²SCAN+SOC single point with band energies (4 atoms, 196 k-points, with a search for the band edges over many further k-points): 5 s on 4 vCPUs (AMD EPYC).", "Together these used 2.5 vCPU-minutes.", "Of these, the runs added for a study of the band edges with spin–orbit coupling (methods run: r²SCAN+SOC) used 20 vCPU-seconds.", "A calculation may also rest on runs that weren't added for it."]}}